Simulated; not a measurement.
{"formula": "Rb3AgCo2Cl8", "space_group": "P-3m1", "property": "altermagnetism and spin splitting", "method": {"name": "r²SCAN+U+rVV10 (U = 2.3 eV on Co)", "program": "dft", "known_error": "Its classing of a given order agreed with a second analysis for all 137 antiferromagnets in our tests, so it is as sure as the calculated order and structure."}, "notes": ["These values belong to the calculated collinear order, which may well not be the real one, and another order would have others.", "The remaining notes are on the crystal's structure and ground state.", "In our tests on five chlorides and bromides, the gap in r²SCAN with a U was up to 1.5 eV too narrow.", "r²SCAN+U+rVV10 can choose the wrong magnetic order, or give one to a crystal that really has none."], "values": {"is_altermagnet": false, "largest_spin_moment_within_a_sphere_μB": 2.55}, "structure": {"cell": {"a": 7.097, "c": 9.117}, "sites": [["Rb", "1a", 0, 0, 0], ["Rb", "2d", "1/3", "2/3", 0.3817], ["Ag", "1b", 0, 0, 0.5], ["Co", "2d", "1/3", "2/3", 0.7977], ["Cl", "2d", "1/3", "2/3", 0.0411], ["Cl", "6i", 0.1657, 0.8343, 0.6914]], "relaxed_in": "r²SCAN+U+rVV10 (U = 2.3 eV on Co)", "starting_structure": "a calculated one from the Alexandria database"}, "ground_state": {"method": "r²SCAN+U+rVV10", "program": "dft", "energy_above_hull_meV_per_atom": 34, "magnetic_order": "antiferromagnetic"}, "notes_on_the_results": {"notes": ["In the calculated order, spins are opposed in 2/3 of the Co–Co pairs at 5.51 Å and in 2/3 at 6.80 Å. The real crystal's pattern can be another.", "It isn't an altermagnet, since a translation takes one spin's atoms to the other's, which makes the two spins' bands the same at every k-point. None of the orders that were searched is one."]}}